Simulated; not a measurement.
{"material": "amorphous Hf₈₆La₁₄ oxide", "family": "amorphous high-κ oxides", "design": {"base": "Hf", "second": "La", "second_percent": 14, "third": null, "third_percent": 0, "fourth": null, "fourth_percent": 0, "nitrogen": 0}, "nominal_atomic_percent": {"Hf": 29.35, "La": 4.78, "O": 65.87}, "method": "One cell of this glass, which learned potentials quenched from the melt and DFT then relaxed. One cell's values scatter about the glass's. Springs kept the hot anions from pairing. So fast a quench leaves more disorder than a real glass has, and the composition may really crystallise or unmix. VASP then calculated the cells in r²SCAN+rVV10 at one k-point, without spin. A learned potential proposes how the ions follow a strain or a field, and directions in which it slides are pinned. That can leave one cell's modulus a fifth too high. The moduli are Voigt's averages, an upper bound. Neighbours are counted within 1.32 times the cation's usual distance to its three nearest anions, and their means are over the cations. The mean bond length averages each kind of bond's median. The formation energy is from the elements' crystals and molecules, with no correction. The electrons' responses are plain r²SCAN's. The spectrum is of independent electrons on a finer mesh, with the empty bands raised by HSE06's shift. Tauc's line is fitted where α is 30,000 to 200,000 per cm, and no gap is given where it ends well below the cells' lowest transitions. The index is at 633 nm, from ε∞ in a finite field, with that spectrum's dispersion.", "check_against_measurements": {"summary": "Against measurements on dense films and bulk glasses of oxides and oxynitrides, this method's mean error, and its root-mean-square error in a change, were: density 1% low and 5% (45 cases); Young's modulus 18% low and 21% (29 cases); index 1% high and 3% (34 cases); dielectric constant κ 3% low and 37% (76 cases); Tauc gap 13% low and 23% (31 cases, and 1 with no value). Over amorphous materials of all sorts, they were 1% high and 2% for 50 bond lengths, and 1% high and 13% for 53 coordination numbers. No formation energy or thermal conductivity was compared.", "properties": {"density": {"bar": "met", "least_change_taken_as_resolved": "12%"}, "Young's modulus": {"bar": "missed, with an error in a change of 21% (23% among films), against a bar of 11% and 64% for predicting no change", "least_change_taken_as_resolved": "26%"}, "refractive index": {"bar": "missed, with an error in a change of 4.1% among films, against a bar of 3.5% and 19% for predicting no change", "least_change_taken_as_resolved": "7%"}, "dielectric constant κ": {"bar": "missed, with an error in a change of 37% (45% among films), against a bar of 15% and 90% for predicting no change", "least_change_taken_as_resolved": "57%"}, "Tauc gap": {"bar": "missed, with an error in a change of 23%, against a bar of 9% and 39% for predicting no change", "least_change_taken_as_resolved": "26%"}, "mean bond length": {"bar": "missed, with an error in a change of 2.7% among films, against a bar of 2% and 22% for predicting no change", "least_change_taken_as_resolved": "4%"}, "mean coordination number": {"bar": "missed, with an error in a change of 13% (15% among films), against a bar of 10% and 69% for predicting no change", "least_change_taken_as_resolved": "17%"}}}, "atoms_in_the_cell": {"Hf": 29, "La": 6, "O": 67}, "density_g_per_cm3": 8.825, "youngs_modulus_gpa": 137.118, "mean_coordination": 6.457, "mean_bond_length_angstrom": 2.181, "formation_energy_ev_per_atom": -3.741, "bulk_modulus_gpa": 125.24, "shear_modulus_gpa": 52.036, "failures": [], "structure_from_the_learned_potential": {"cubic_cell_side_angstrom": 11.039, "positions_angstrom": {"Hf": [[8.375, 5.981, 3.43], [3.101, 3.704, 10.04], [10.147, 8.376, 2.093], [6.366, 9.869, 6.22], [6.172, 4.429, 9.037], [7.411, 10.916, 3.325], [8.38, 6.777, 10.61], [1.234, 10.927, 3.397], [7.927, 1.612, 8.545], [5.893, 9.863, 10.461], [3.708, 1.69, 4.682], [6.426, 2.904, 3.515], [4.415, 1.506, 8.086], [5.484, 5.192, 1.351], [4.218, 4.322, 6.246], [5.364, 7.452, 4.05], [2.502, 0.281, 10.82], [4.381, 10.059, 2.573], [10.252, 10.945, 6.054], [1.547, 5.959, 7.824], [2.449, 5.699, 4.184], [2.737, 3.425, 2.198], [0.227, 5.353, 1.161], [10.954, 7.743, 5.649], [5.316, 7.295, 7.825], [0.379, 8.472, 9.523], [8.542, 9.078, 8.401], [5.547, 1.684, 0.596], [8.808, 3.472, 0.516]], "La": [[3.003, 7.414, 0.602], [8.392, 5.694, 6.921], [0.408, 2.025, 8.512], [9.681, 0.184, 0.351], [2.681, 9.43, 6.393], [10.261, 3.021, 3.795]], "O": [[8.573, 7.056, 1.633], [3.421, 5.462, 2.261], [1.788, 7.336, 5.059], [7.202, 6.953, 4.693], [7.079, 0.688, 10.282], [1.061, 4.554, 3.036], [0.626, 9.62, 4.917], [8.889, 4.649, 4.868], [1.043, 8.115, 7.588], [9.291, 2.207, 9.992], [5.28, 3.045, 10.263], [5.282, 1.056, 3.445], [2.231, 4.906, 6.109], [4.539, 0.371, 10.042], [10.069, 10.135, 9.148], [5.939, 9.555, 3.998], [7.219, 2.477, 1.331], [6.195, 2.307, 7.917], [1.997, 1.831, 3.335], [9.985, 2.218, 1.552], [4.87, 8.365, 6.043], [1.718, 4.192, 0.516], [1.953, 9.427, 10.263], [4.495, 9.129, 0.682], [6.078, 10.82, 1.471], [0.911, 0.227, 7.032], [4.187, 3.851, 8.261], [10.682, 0.813, 4.308], [7.142, 8.19, 7.131], [3.679, 8.292, 3.125], [5.479, 2.99, 5.25], [0.818, 7.104, 1.805], [4.263, 5.384, 10.692], [4.904, 3.271, 2.035], [1.286, 6.702, 9.904], [3.094, 10.751, 4.389], [6.726, 6.435, 9.187], [9.69, 9.046, 6.614], [3.292, 2.23, 6.529], [9.375, 7.262, 8.836], [9.454, 1.443, 7.177], [7.607, 8.778, 10.257], [4.727, 0.001, 6.736], [9.958, 7.342, 3.924], [8.721, 9.912, 2.299], [5.894, 5.31, 7.098], [10.786, 6.018, 6.693], [4.376, 5.926, 4.873], [5.728, 6.962, 2.091], [7.979, 10.574, 5.209], [8.014, 1.779, 3.745], [6.833, 4.745, 2.925], [3.279, 2.162, 0.61], [10.129, 8.255, 0.078], [9.591, 4.66, 2.181], [5.008, 8.859, 8.972], [3.45, 6.6, 7.809], [3.32, 3.663, 4.215], [9.807, 5.197, 10.764], [2.699, 1.775, 9.188], [0.69, 0.935, 10.578], [1.52, 4.192, 8.817], [0.248, 10.042, 1.941], [8.005, 3.912, 8.48], [2.724, 10.857, 1.76], [7.166, 4.96, 0.097], [7.364, 10.708, 7.862]]}}, "structure_relaxed_by_dft": {"cubic_cell_side_angstrom": 11.004, "positions_angstrom": {"Hf": [[8.354, 5.956, 3.422], [3.082, 3.676, 10.005], [10.113, 8.343, 2.099], [6.341, 9.853, 6.197], [6.126, 4.418, 9.019], [7.385, 10.883, 3.311], [8.349, 6.757, 10.583], [1.228, 10.893, 3.381], [7.909, 1.635, 8.501], [5.877, 9.837, 10.44], [3.705, 1.673, 4.693], [6.41, 2.898, 3.503], [4.425, 1.534, 8.086], [5.469, 5.2, 1.366], [4.201, 4.307, 6.215], [5.352, 7.441, 4.046], [2.508, 0.264, 10.789], [4.355, 10.026, 2.575], [10.192, 10.898, 6.011], [1.528, 5.924, 7.787], [2.447, 5.708, 4.154], [2.744, 3.401, 2.199], [0.245, 5.355, 1.13], [10.917, 7.725, 5.633], [5.298, 7.272, 7.796], [0.36, 8.426, 9.498], [8.5, 9.058, 8.379], [5.53, 1.676, 0.6], [8.785, 3.478, 0.5]], "La": [[3.005, 7.379, 0.579], [8.343, 5.689, 6.907], [0.413, 1.976, 8.492], [9.629, 0.182, 0.354], [2.663, 9.4, 6.397], [10.251, 3.02, 3.769]], "O": [[8.524, 7.036, 1.638], [3.45, 5.45, 2.243], [1.798, 7.327, 5.085], [7.182, 6.927, 4.697], [7.056, 0.681, 10.231], [1.072, 4.554, 3.008], [0.588, 9.578, 4.877], [8.845, 4.612, 4.857], [1.022, 8.066, 7.579], [9.266, 2.198, 9.951], [5.238, 2.943, 10.147], [5.267, 1.064, 3.404], [2.216, 4.895, 6.072], [4.523, 0.348, 9.987], [10.048, 10.094, 9.145], [5.92, 9.538, 4.001], [7.205, 2.473, 1.328], [6.195, 2.336, 7.834], [1.99, 1.828, 3.343], [9.987, 2.24, 1.53], [4.851, 8.35, 6.025], [1.737, 4.182, 0.516], [1.945, 9.386, 10.209], [4.443, 9.134, 0.678], [6.067, 10.778, 1.462], [0.908, 0.182, 7.003], [4.159, 3.837, 8.224], [10.65, 0.821, 4.292], [7.117, 8.17, 7.108], [3.651, 8.251, 3.134], [5.462, 2.966, 5.24], [0.842, 7.091, 1.839], [4.292, 5.316, 10.632], [4.903, 3.273, 2.006], [1.255, 6.647, 9.927], [3.086, 10.702, 4.374], [6.704, 6.433, 9.161], [9.653, 9.006, 6.609], [3.273, 2.244, 6.522], [9.35, 7.248, 8.809], [9.43, 1.443, 7.137], [7.594, 8.759, 10.244], [4.721, 0.043, 6.691], [9.922, 7.305, 3.919], [8.686, 9.873, 2.291], [5.864, 5.299, 7.092], [10.741, 5.985, 6.66], [4.368, 5.913, 4.86], [5.717, 6.991, 2.071], [7.982, 10.537, 5.193], [8.001, 1.773, 3.718], [6.788, 4.752, 2.927], [3.286, 2.129, 0.624], [10.093, 8.182, 0.095], [9.556, 4.666, 2.163], [4.989, 8.832, 8.948], [3.423, 6.588, 7.79], [3.337, 3.659, 4.198], [9.774, 5.188, 10.721], [2.686, 1.755, 9.172], [0.696, 0.921, 10.569], [1.506, 4.16, 8.778], [0.226, 10.018, 1.925], [7.983, 3.911, 8.489], [2.698, 10.823, 1.769], [7.131, 4.93, 0.089], [7.345, 10.686, 7.824]]}}, "run_times": ["melt and quench on the learned potential PET-MAD-S 1.6 (with VASP's single points, to correct its pressure), 5 runs (97 to 102 atoms): 3,233 to 7,321 s each on 4 vCPUs (AMD EPYC, Intel Xeon).", "r²SCAN+rVV10 relaxation in VASP, 6 runs (97 to 102 atoms): 365 to 2,176 s each on 16 vCPUs (AMD EPYC, Intel Xeon).", "r²SCAN response to a field in VASP, 4 runs (97 to 102 atoms): 1,762 to 3,338 s each on 16 vCPUs (AMD EPYC, Intel Xeon).", "r²SCAN+rVV10 force constants in VASP, 4 runs (97 to 102 atoms): 677 to 1,213 s each on 16 vCPUs (AMD EPYC, Intel Xeon).", "r²SCAN+rVV10 elastic constants in VASP, 6 runs (97 to 102 atoms): 1,070 to 2,039 s each on 16 vCPUs (AMD EPYC).", "HSE06 levels in VASP, 4 runs (97 to 102 atoms): 234 to 389 s each on 16 vCPUs (AMD EPYC, Intel Xeon).", "r²SCAN optical spectrum in VASP, 4 runs (97 to 102 atoms): 599 to 1,291 s each on 16 vCPUs (AMD EPYC, Intel Xeon).", "melt and quench on the learned potential PET-MAD-S 1.6 (100 atoms): 3,372 s on 4 vCPUs (Intel Xeon)."]}